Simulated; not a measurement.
{"formula": "K4Mo2O6S2·3H2O", "space_group": "C2/c", "property": "lattice thermal conductivity", "of": {"temperature_K": 300}, "method": {"name": "the phonons' Boltzmann equation with three-phonon, four-phonon and isotope scattering, and wave-like tunnelling between branches, on forces from r²SCAN", "program": "The DFT code, phono3py 4.13 and FourPhonon 1.3, with our own scripts for the force constants", "known_error": "In our tests near 300 K, some in PBEsol, crystals that were too anharmonic for this method or had imaginary modes came out at 0.3 to 4 times the measured value."}, "notes": ["The crystal is taken as perfectly ordered, and any mixing of its elements on one kind of site, as in a solid solution, would usually lower the conductivity, and greatly if their masses differ widely.", "An element's sites are numbered in the order in which the structure lists them.", "Wavevectors q are in the reciprocal axes of the conventional cell.", "The remaining notes are on the crystal's structure and ground state.", "In a wide-gap oxide of Ti, V, Nb, Ta, Mo or W, the gap in r²SCAN is typically 0 to 15% below the measured edge of absorption, by our tests."], "caution": "Some of these results are doubtful; see the notes after them.", "structure": {"cell": {"a": 9.867, "b": 8.356, "c": 18.492, "beta": 99.34}, "sites": [["K", "8f", 0.0677, 0.1944, 0.0611], ["K", "8f", 0.2067, 0.0134, 0.7861], ["Mo", "8f", 0.0757, 0.3842, 0.8794], ["O", "4e", 0, 0.2097, 0.25], ["O", "8f", 0.0201, 0.4425, 0.1493], ["O", "8f", 0.1627, 0.4097, 0.9693], ["O", "8f", 0.1949, 0.1148, 0.4286], ["O", "8f", 0.1993, 0.3431, 0.8241], ["H", "8f", 0.0042, 0.2844, 0.2096], ["H", "8f", 0.2378, 0.304, 0.5789], ["H", "8f", 0.2455, 0.0446, 0.4659], ["S", "8f", 0.0647, 0.1728, 0.6235]], "relaxed_in": "r²SCAN", "starting_structure": "a calculated one from the Materials Project"}, "values": {"conductivity_W_per_m_K": null}, "ground_state": {"method": "r²SCAN", "program": "dft", "energy_above_hull_meV_per_atom": 0, "magnetic_order": "none"}, "notes_on_the_results": {"notes": ["The conductivity isn't settled, since the calculation gives its phonons a mean width of 15.9% of their frequencies, counting none as over 100%, which is too wide for the method, whose limit is 8%. That width may be the method's error, since the crystal has stiff bonds, with phonons up to 3556 cm⁻¹, and where such bonds swing, as in a molecular ion, this method can overstate four-phonon scattering. Without four-phonon scattering, whose calculated rates are unsure once they are so high, the mean width would be 5.0%. The fitted force constants give no imaginary phonon.", "The solution itself came to 0.83 W/(m K), as a mean over directions. That and the figures below may be far off, and count as no values. In our tests, crystals that were too anharmonic mostly came out at 0.4 to 0.9 times their measured conductivities, but CuI at 4 times. The force constants were fitted to the forces in 70 randomly displaced supercells, with Born charges found by perturbation theory with r²SCAN.", "By direction, the solution came to 0.73 W/(m K) along a, 0.87 along b and 0.87 along c.", "The heat capacity is 1.76 MJ/(m³ K). In displacements as large as classical thermal motion's, the cubic forces are 19% of the harmonic ones. The strongest bonds set that figure, which says little of a loosely held atom. Over all the modes, most of which carry little heat, the phonons' widths are on average 15.9% of their frequencies, and would be 5.0% without four-phonon scattering. Four-phonon collisions make 37% of the scattering of those that carry the heat.", "Half of the heat is carried by phonons below 30 cm⁻¹, and nine tenths below 85, in a spectrum that reaches 3556 and whose widest gap runs from 1701 to 3439. Half is carried by free paths of over 4.6 nm, in modes that hold 0.60% of the heat capacity. Half is carried by phonons that are faster than 1.6 km/s, and half by those that live longer than 2.6 ps. These medians follow whichever modes still carry the heat, so more scattering can raise them.", "By frequency, in steps of 20 cm⁻¹ from zero, the shares of the heat are 24, 42, 17, 5, 2, 2, 1 and 1%, with 4% above 160. By branch, counted from the lowest at each wavevector, the first 6 carry 18, 24, 19, 6, 4 and 5%, and the other 132 together 24%.", "These are the 8 modes with the largest shares of the heat on this mesh of 90 wavevectors, each with its number of equivalent wavevectors, its frequency, speed and lifetime, and their joint share: branch 3 at q = (0, 0, 1/3), ×2, 20 cm⁻¹, 2.9 km/s, 10 ps, 6.4%; branch 3 at q = (0, 1/5, 0), ×2, 31 cm⁻¹, 3.5 km/s, 4.1 ps, 4.9%; branch 2 at q = (0, 0, 1/3), ×2, 13 cm⁻¹, 2.0 km/s, 17 ps, 4.7%; branch 1 at q = (0, 0, 1/3), ×2, 11 cm⁻¹, 1.8 km/s, 19 ps, 4.4%; branch 2 at q = (0, 1/5, 0), ×2, 17 cm⁻¹, 2.1 km/s, 8.1 ps, 3.5%; branch 2 at q = (0, 1/5, 1/3), ×4, 18 cm⁻¹, 1.8 km/s, 5.5 ps, 3.0%; branch 2 at q = (1/3, 0, −1/3), ×2, 24 cm⁻¹, 1.9 km/s, 5.4 ps, 2.8%; branch 2 at q = (1/3, 0, 0), ×2, 19 cm⁻¹, 1.6 km/s, 6.8 ps, 2.7%. The modes nearest Γ also stand for the longer waves that the mesh misses, so their shares, and those of the lowest frequencies, depend on the mesh. The four-phonon rates are sampled at random, so the lifetime and share of a mode that is scattered mostly that way can be far off.", "It would be 19% higher without four-phonon scattering, the same with one isotope of each element, and the same by relaxation times, which treat every collision as resisting the flow. Tunnelling between modes gives 75% of it, or 0.62 W/(m K), which is left out of the shares of the heat above. Our own correction for the longest sound waves, which phono3py's mesh samples poorly, gives 4% of the conductivity. In grains of 100 nm, whose walls scatter every phonon, it is 0.81 W/(m K), or 98% as much. That includes 0.62 W/(m K) of tunnelling, which was calculated again with the walls' scattering added to the modes' widths. Of the heat in those grains, tunnelling aside, half is carried below 31 cm⁻¹ and nine tenths below 94, and the lowest three branches carry 57%. With tunnelling, the conductivity within such a grain is 0.72 W/(m K) along a, 0.86 along b and 0.84 along c. Tunnelling isn't calculated again for the mean values without four-phonon scattering and with one isotope of each element, but is held at 0.62 W/(m K).", "By the fitted force constants, the lowest optical mode at Γ is 31 cm⁻¹, moving the atoms mostly along a, with 34% of its kinetic energy on Mo, 25% on O, 24% on K (14% on K2) and 16% on S; and the lowest mode of the waves that double the cell, at q = (0, 0, 1/2), is 16 cm⁻¹, with 35% of its kinetic energy on Mo, 28% on K (14% on K1 and 14% on K2), 25% on O and 11% on S. Under 40 cm⁻¹ the fit can be off by tens of cm⁻¹, and can hide a weak instability. A mode can be low because its atoms are heavy, so these shares needn't show which atom is held most loosely.", "At 300 K its phonons are strongly damped. Heat then also shifts their frequencies, which is left out, and can change the value by a third or more. The widths and the four-phonon share may be too high, and the conductivity too low, since the crystal has stiff bonds, with phonons up to 3556 cm⁻¹, and where such bonds swing, as in a molecular ion, this method can overstate four-phonon scattering. Hydrogen's zero-point motion is large, and its effect on the force constants is left out. In our test, r²SCAN gave LiH 1.5 times its measured conductivity, and NaH 3 times a pressed pellet's.", "A separate calculation of its harmonic spectrum, by frozen waves, found no imaginary mode at its own wavevectors."]}, "run_times": {"this_property": ["Drawing of randomly displaced supercells: 6 s on 4 vCPUs (AMD EPYC).", "r²SCAN single point, 74 runs: from 10 s (230 atoms, 1 k-point) to 76 s (230 atoms, 3 k-points) on 16 vCPUs, summing to 36 min.", "r²SCAN DFPT permittivity and Born charges with their ground state (46 atoms, 15 k-points, further k-points of its own for the field's response): 53 s on 16 vCPUs (Intel Xeon).", "phono3py and FourPhonon, phonon Boltzmann transport with three-phonon scattering and randomly sampled four-phonon processes, after a fit of force constants to given forces (46 atoms, 90 three-phonon q-points): 21 min on 16 vCPUs (AMD EPYC).", "Together these used 16 vCPU-hours."]}}